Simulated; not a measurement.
{"formula": "Sc2PoS2", "space_group": "Immm", "property": "orbital make-up of the electronic states", "method": {"name": "r²SCAN+rVV10, with Löwdin's projections of the states", "program": "our DFT code", "known_error": "In our tests on 61 crystals, our DFT code and VASP agreed within 0.05 eV on a centre and 1 point on a share nine times in ten, but another choice of orbitals often changes a share by 10 to 60% of itself, and typically moves a centre by 0.1 eV, or by 0.3 for an early metal's d and 0.7 for a metal's p."}, "notes": ["Our DFT code projects the states on free atoms' orbitals, made orthogonal by Löwdin's method, and our own script averages over energy, so counts and shares are approximate.", "A shell's centre is the mean energy of the middle 80% of its filled states, over all its element's atoms, and its marks are the means around their 10% and 90% points. Its count includes its share of the bonds, so a formally empty shell has one too.", "Energies are from the valence-band top, and states are counted down to −17 eV. A shell may have gaps between its marks, so its centre is a mean and needn't be a level. Weight in a distant band can pull a mark far out, and the centre too.", "The shares of the highest filled and the lowest empty state are means over any states that are degenerate with them. Those within 0.3 eV can differ, since a flatter band nearby can outweigh that state.", "The rest of the states lies in shells that aren't named, such as most elements' outer s, or in no orbital, as between the atoms. Most metals' empty p shells aren't projected on, so their neighbours' counts and shares take in part of that weight.", "The d shell of Sc is wide enough to take in part of the neighbours' states, so its weight in the filled states can be too high.", "These states are calculated without spin–orbit coupling, which would split Po 6p, and could mix or swap the make-up of the band edges.", "The remaining notes are on the crystal's structure and ground state.", "Nearly all the compounds of Po from which the hull is built are copies of like elements' compounds, so a missing competing phase is likelier than usual.", "The ground state's two gaps alone don't show whether spin–orbit coupling has inverted the bands.", "Without spin–orbit coupling, the gap in r²SCAN+rVV10 of a compound of Pb, Bi or Po can be far wider than the real one, as it is in PbTe and Bi₂Te₃.", "With spin–orbit coupling a gap in r²SCAN+rVV10 is usually too narrow, unless the bands are inverted, so it needn't be nearer the real one than the gap without."], "values": {"filled_shells": {"Sc 3d": {"electrons_per_atom": 1.7, "centre_eV": null, "lower_mark_eV": null, "upper_mark_eV": -1.1}, "Po 6p": {"electrons_per_atom": 4.6, "centre_eV": -1.87, "lower_mark_eV": -3.9, "upper_mark_eV": -0.7}, "S 3p": {"electrons_per_atom": 4.8, "centre_eV": -3.51, "lower_mark_eV": -4.9, "upper_mark_eV": -2.1}}, "shares_within_0.3_eV_of_the_valence_band_top_percent": {"Po 6p": 64, "S 3p": 19, "Sc 3d": 15, "the rest": 2}, "shares_within_0.3_eV_of_the_conduction_band_bottom_percent": {"Sc 3d": 86, "S 3p": 6, "Po 6p": 2, "the rest": 5}, "shares_of_the_highest_filled_state_percent": {"Po 6p": 66, "S 3p": 25, "Sc 3d": 8, "the rest": 1}, "shares_of_the_lowest_empty_state_percent": {"Sc 3d": 88, "S 3p": 6, "the rest": 6}}, "structure": {"cell": {"a": 3.941, "b": 5.076, "c": 12.798}, "sites": [["Sc", "4i", 0, 0, 0.1737], ["Po", "2b", 0, 0.5, 0.5], ["S", "4j", 0.5, 0, 0.3029]], "relaxed_in": "r²SCAN+rVV10", "starting_structure": "a guess, made by putting other elements into another crystal's structure, with its cell estimated from like compounds, by learned potentials and a fit to DFT's volumes"}, "ground_state": {"method": "r²SCAN+rVV10", "program": "our DFT code", "energy_above_hull_meV_per_atom": 36, "magnetic_order": "none"}, "notes_on_the_results": {"notes": ["Part of Sc 3d lies far down, among the s bands, which pull its lower mark down to −9.2 eV, and can pull its centre too, which comes out at −3.24 eV, so neither is given as a value."]}, "run_times": {"this_property": ["Our DFT code, r²SCAN+rVV10 single point with density of states (5 atoms, 8×8×8 k-mesh, 15×15×15 k-mesh for the density of states): 22 s on 16 vCPUs (Intel Xeon)."]}}